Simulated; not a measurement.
{"material": "amorphous SiO₂/largely crystalline HfO₂ with an oxide layer of 75% Ce and 25% Tc", "family": "dipole layers between amorphous silica and largely crystalline hafnia", "design": {"dopant": "Ce", "codopant": "Tc", "share": 25}, "added_cations_1e14_per_cm2": {"Ce": 5.44, "Tc": 1.81}, "method": "Learned potentials made this structure. NEP89 quenched the two films, and PET-MAD relaxed them, and then, with every mass set to 25 u, melted the middle of the stack at 5000 K, held it at 3200 K for 4.5 ps, cooled it to 1400 K in 9 ps and then to 100 K, and relaxed it. r²SCAN at 500 eV (PAW, Γ point, dipole correction) then relaxed it for up to 12 steps, towards 0.12 eV/Å. Atoms tagged 0 stayed where the potentials put them, and those tagged 2 moved as one body. The undoped stacks' and crystalline oxides' values were calculated beforehand in the DFT code, with the same PAW files. A threshold shift is the vacuum step of a blank, which is the same stack with a layer of HfO₂, less this stack's. In trials with Tc alone, no chain of bonds joined the silica to the hafnia in 8 of 11 cells. The shift of such a cell is that of two separate faces with the oxide between them, and not of a bonded gate stack.", "check_against_measurements": "This method missed its check: for six elements, differences between mean shifts were 0.32 V off, where 0.25 was allowed and predicting no change gives 0.44. That supports a large change's direction, and not its size. The other quantities are unchecked. No measured shift was compared for Ce. No measured shift was compared for Tc.", "limits": "There is no silicon channel, gate metal or fixed charge, and the layer was put at the interface by hand. The potentials have no explicit long-range electrostatics. PET-MAD's energies favour large dipoles more than r²SCAN's do, so it probably exaggerates differences between layers. The slab's free faces can set its gap. The melt's height is fixed by an assumed volume for each oxide, which the added thickness mostly repeats.", "note": "This is one small glass. Its step scatters from glass to glass by 0.6 to 1.2 V, depending on the layer, so only the mean of many is a prediction. A state's shares are as the DFT code divides it among the atoms, and another division would give other shares.", "zero_of_the_shifts": "The blank only adds HfO₂ to HfO₂, which should shift nothing, yet its vacuum step lies 0.26 ± 0.05 V from that of the stack with no layer, for an unknown cause. So the zero of these shifts is unsure by about that much, and those from the blank were mostly more negative than the measured ones.", "threshold_shift_of_all_cells_V": {"mean": -0.52, "standard_error": 0.061, "cells": 114, "mean_from_the_stack_with_no_layer": -0.253}, "r2SCAN": {"vacuum_step_hafnia_less_silica_eV": -0.78, "slab_gap_eV": 1.24, "highest_filled_state_shares": {"O": 0.94, "Si": 0.0, "Hf": 0.04, "Ce": 0.01, "Tc": 0.0}, "lowest_empty_state_shares": {"O": 0.44, "Si": 0.0, "Hf": 0.04, "Ce": 0.01, "Tc": 0.51}, "threshold_shift_V": -0.805, "largest_force_left_eV_per_angstrom": 0.101, "dopants": {"Ce": {"effective_coordination_number": 4.24, "oxygen_bond_angstrom": 2.177, "share_of_its_oxygens_on_Si": 0.4, "share_of_its_oxygens_on_Hf": 0.6}, "Tc": {"effective_coordination_number": 5.24, "oxygen_bond_angstrom": 1.837, "share_of_its_oxygens_on_Si": 0.0, "share_of_its_oxygens_on_Hf": 0.75}}, "Si_O_Si_bridges": 42, "oxygens_on_one_Si": 12, "O_O_bonds": 0}, "structure_from_the_learned_potentials": {"cell_angstrom": [10.5, 10.5, 30.0], "elements": "O O Si O O O O Si O O O Si O O O Si O Si Si O O O O O O O Si O Si Si O O O Si O O Si O Si O Si O O O O Si O O Si O Si O O O O Si O O Si O O Si Si O O Si Si O Si Si O O O Hf O Hf O Hf Hf Hf Hf Hf O O O O O Hf O O O O O O O Hf O Hf O Hf O Hf O O Hf O Hf O Hf O O O Hf O O O O Hf O O O O O Hf O Hf Hf O O O Hf O Hf O O O O Hf O Hf O O O O O O O O O Ce Ce O Ce Tc O O O O O O Ce O O O O Ce Ce O O Tc O", "tags": "011101100111100111110100110110010101000001100110000011000111101100001101111222121222221211121211222122211122121111222122121211211211111122222121111111111111111111111111111", "positions_angstrom": [[8.967, 6.445, 8.142], [7.872, 0.294, 12.74], [1.468, 1.034, 13.156], [4.894, 6.933, 9.595], [9.405, 0.626, 8.028], [2.949, 8.889, 15.748], [4.08, 3.53, 17.407], [9.169, 3.607, 6.273], [5.308, 5.463, 5.314], [6.018, 3.274, 13.442], [5.934, 7.218, 11.942], [7.538, 6.838, 11.666], [4.342, 4.859, 15.217], [7.286, 8.563, 7.906], [1.901, 3.538, 7.555], [9.082, 1.191, 12.178], [7.272, 0.451, 9.467], [2.068, 4.359, 8.95], [8.858, 0.075, 9.42], [2.653, 9.599, 9.626], [4.008, 9.13, 7.395], [3.672, 4.699, 9.089], [6.119, 5.39, 7.747], [0.86, 5.498, 8.815], [5.514, 9.409, 10.495], [8.657, 2.764, 12.01], [3.455, 10.267, 8.39], [9.969, 4.948, 12.745], [2.256, 9.159, 11.139], [6.698, 5.622, 6.195], [3.082, 10.198, 5.233], [9.573, 0.737, 10.684], [2.336, 0.606, 7.566], [1.735, 7.835, 16.004], [7.866, 4.524, 5.848], [10.352, 0.953, 13.142], [9.377, 0.523, 6.401], [7.292, 7.122, 5.839], [1.704, 3.716, 5.952], [3.676, 7.601, 5.099], [1.979, 0.696, 5.972], [0.957, 8.232, 11.326], [7.473, 5.218, 11.971], [3.804, 6.419, 7.279], [4.608, 0.813, 8.913], [2.423, 3.778, 11.891], [5.65, 1.526, 11.236], [8.884, 2.026, 5.949], [8.414, 7.812, 8.816], [9.402, 3.874, 7.858], [4.685, 5.792, 8.47], [0.396, 0.261, 5.824], [1.78, 2.575, 12.74], [4.068, 3.523, 11.901], [2.661, 4.949, 5.39], [9.754, 5.168, 8.763], [0.123, 4.007, 5.591], [9.277, 4.751, 10.241], [5.06, 2.326, 12.524], [1.814, 3.615, 10.367], [7.672, 7.191, 10.112], [7.172, 8.71, 6.272], [8.866, 4.328, 11.761], [2.153, 10.487, 12.068], [8.358, 9.813, 5.903], [4.127, 9.036, 5.778], [3.829, 6.07, 5.696], [2.122, 2.226, 5.396], [4.93, 7.953, 10.851], [5.766, 0.45, 10.043], [5.762, 9.239, 5.606], [9.33, 9.002, 9.365], [2.063, 7.66, 20.091], [3.976, 3.195, 19.493], [6.403, 6.781, 14.627], [3.896, 9.42, 23.366], [0.395, 5.538, 24.846], [2.143, 1.583, 24.469], [4.039, 10.319, 14.754], [7.392, 4.176, 23.376], [7.261, 8.423, 19.637], [2.144, 6.835, 24.474], [9.134, 5.586, 22.894], [7.396, 7.984, 24.901], [9.132, 0.335, 22.883], [0.394, 7.981, 24.897], [3.856, 9.62, 21.253], [0.394, 4.172, 23.371], [7.143, 3.027, 17.276], [5.567, 7.223, 19.409], [7.525, 6.887, 20.896], [5.647, 8.305, 23.085], [1.991, 0.583, 14.608], [2.143, 5.585, 22.891], [0.5, 4.667, 21.16], [3.798, 5.519, 17.167], [7.392, 2.731, 24.898], [7.394, 9.422, 23.366], [9.14, 3.059, 23.082], [9.155, 5.585, 20.737], [9.143, 8.305, 23.082], [0.393, 9.421, 23.368], [7.388, 0.289, 24.84], [7.322, 1.657, 20.924], [7.311, 3.079, 19.4], [0.445, 9.686, 21.187], [9.14, 1.585, 24.468], [5.642, 3.059, 23.085], [2.065, 0.627, 20.671], [5.645, 5.588, 22.892], [5.692, 6.285, 16.977], [5.679, 4.463, 19.32], [9.155, 0.515, 20.669], [4.265, 1.378, 13.51], [3.895, 0.286, 24.839], [2.146, 3.056, 23.079], [0.394, 2.729, 24.892], [0.475, 8.714, 19.239], [5.641, 0.336, 22.881], [3.894, 7.98, 24.896], [7.374, 4.36, 21.241], [2.144, 8.306, 23.082], [0.311, 1.792, 20.912], [5.646, 6.835, 24.479], [3.868, 1.701, 21.01], [5.749, 5.755, 20.818], [5.642, 1.582, 24.469], [0.556, 0.318, 18.862], [7.319, 9.678, 21.258], [0.386, 0.288, 24.839], [5.567, 0.586, 20.763], [8.983, 9.434, 19.32], [2.217, 5.777, 20.765], [0.878, 8.551, 17.222], [0.67, 2.256, 16.957], [0.833, 7.716, 14.638], [7.391, 5.539, 24.856], [9.143, 6.836, 24.478], [3.891, 2.728, 24.898], [3.894, 4.172, 23.373], [2.141, 0.333, 22.886], [3.865, 4.457, 21.232], [3.894, 5.538, 24.848], [3.601, 7.622, 18.126], [8.875, 1.759, 19.034], [4.014, 6.998, 21.098], [5.492, 9.57, 19.344], [3.492, 8.138, 11.556], [2.708, 9.785, 19.124], [5.602, 2.235, 16.399], [5.118, 5.279, 13.482], [8.309, 5.428, 16.072], [1.799, 0.492, 17.073], [3.94, 8.298, 19.686], [5.069, 9.086, 13.587], [2.309, 2.086, 19.107], [6.034, 0.206, 15.36], [8.959, 4.367, 19.164], [2.325, 5.275, 12.501], [3.85, 0.912, 16.554], [0.524, 6.776, 12.83], [10.146, 6.992, 19.846], [2.72, 4.981, 18.981], [8.552, 7.617, 12.616], [2.228, 6.322, 16.31], [0.206, 2.859, 18.887], [7.051, 9.195, 13.948], [8.08, 8.258, 15.69], [5.544, 1.87, 19.057], [7.32, 6.745, 16.315], [7.784, 7.31, 17.954]]}, "structure_after_r2SCAN": {"cell_angstrom": [10.5, 10.5, 30.0], "elements": "O O Si O O O O Si O O O Si O O O Si O Si Si O O O O O O O Si O Si Si O O O Si O O Si O Si O Si O O O O Si O O Si O Si O O O O Si O O Si O O Si Si O O Si Si O Si Si O O O Hf O Hf O Hf Hf Hf Hf Hf O O O O O Hf O O O O O O O Hf O Hf O Hf O Hf O O Hf O Hf O Hf O O O Hf O O O O Hf O O O O O Hf O Hf Hf O O O Hf O Hf O O O O Hf O Hf O O O O O O O O O Ce Ce O Ce Tc O O O O O O Ce O O O O Ce Ce O O Tc O", "tags": "011101100111100111110100110110010101000001100110000011000111101100001101111222121222221211121211222122211122121111222122121211211211111122222121111111111111111111111111111", "positions_angstrom": [[8.967, 6.445, 8.142], [7.824, 0.189, 12.634], [1.394, 0.939, 13.125], [4.904, 6.953, 9.581], [9.405, 0.626, 8.028], [2.916, 8.81, 15.751], [4.221, 3.455, 17.323], [9.169, 3.607, 6.273], [5.308, 5.463, 5.314], [5.884, 3.101, 13.582], [5.94, 7.224, 11.919], [7.509, 6.761, 11.621], [4.134, 4.957, 15.132], [7.286, 8.563, 7.906], [1.901, 3.538, 7.555], [9.032, 1.129, 12.148], [7.277, 0.419, 9.451], [2.062, 4.349, 8.949], [8.864, 0.062, 9.411], [2.657, 9.567, 9.612], [4.008, 9.13, 7.395], [3.66, 4.719, 9.11], [6.119, 5.39, 7.747], [0.86, 5.498, 8.815], [5.504, 9.441, 10.556], [8.56, 2.688, 11.949], [3.455, 10.267, 8.39], [9.834, 4.838, 12.799], [2.202, 9.061, 11.09], [6.698, 5.622, 6.195], [3.082, 10.198, 5.233], [9.591, 0.71, 10.674], [2.336, 0.606, 7.566], [1.691, 7.768, 16.007], [7.866, 4.524, 5.848], [10.267, 0.918, 13.169], [9.377, 0.523, 6.401], [7.292, 7.122, 5.839], [1.704, 3.716, 5.952], [3.676, 7.601, 5.099], [1.979, 0.696, 5.972], [0.958, 8.051, 11.239], [7.383, 5.13, 11.865], [3.804, 6.419, 7.279], [4.608, 0.813, 8.913], [2.372, 3.683, 11.856], [5.707, 1.604, 11.175], [8.884, 2.026, 5.949], [8.414, 7.812, 8.816], [9.402, 3.874, 7.858], [4.685, 5.792, 8.47], [0.396, 0.261, 5.824], [1.732, 2.47, 12.693], [4.017, 3.454, 11.935], [2.661, 4.949, 5.39], [9.754, 5.168, 8.763], [0.123, 4.007, 5.591], [9.307, 4.752, 10.262], [5.007, 2.234, 12.506], [1.811, 3.524, 10.318], [7.658, 7.177, 10.093], [7.172, 8.71, 6.272], [8.799, 4.251, 11.734], [1.975, 10.362, 12.026], [8.358, 9.813, 5.903], [4.127, 9.036, 5.778], [3.829, 6.07, 5.696], [2.122, 2.226, 5.396], [4.923, 7.966, 10.839], [5.776, 0.466, 10.035], [5.762, 9.239, 5.606], [9.339, 8.99, 9.364], [2.174, 7.51, 20.024], [4.109, 3.071, 19.422], [6.505, 6.411, 14.513], [4.028, 9.3, 23.319], [0.527, 5.419, 24.798], [2.276, 1.463, 24.422], [4.009, 10.202, 14.704], [7.524, 4.056, 23.329], [7.404, 8.328, 19.617], [2.277, 6.716, 24.427], [9.267, 5.466, 22.847], [7.529, 7.864, 24.853], [9.264, 0.215, 22.835], [0.526, 7.862, 24.849], [4.021, 9.47, 21.182], [0.526, 4.053, 23.324], [7.265, 2.873, 17.222], [5.691, 7.124, 19.375], [7.632, 6.785, 20.864], [5.779, 8.185, 23.038], [1.962, 0.486, 14.564], [2.275, 5.465, 22.843], [0.617, 4.559, 21.08], [3.808, 5.418, 17.087], [7.524, 2.611, 24.851], [7.526, 9.302, 23.319], [9.273, 2.94, 23.035], [9.263, 5.493, 20.704], [9.276, 8.186, 23.035], [0.525, 9.301, 23.32], [7.521, 0.169, 24.793], [7.46, 1.545, 20.862], [7.45, 2.966, 19.317], [0.574, 9.574, 21.148], [9.272, 1.465, 24.421], [5.775, 2.939, 23.037], [2.179, 0.541, 20.629], [5.778, 5.468, 22.845], [5.753, 6.144, 16.909], [5.812, 4.36, 19.264], [9.316, 0.442, 20.619], [4.213, 1.088, 13.264], [4.028, 0.166, 24.792], [2.278, 2.936, 23.032], [0.527, 2.609, 24.844], [0.579, 8.626, 19.216], [5.774, 0.216, 22.833], [4.027, 7.86, 24.849], [7.496, 4.255, 21.189], [2.277, 8.186, 23.035], [0.463, 1.71, 20.912], [5.778, 6.715, 24.431], [4.004, 1.583, 20.96], [5.887, 5.618, 20.777], [5.774, 1.462, 24.422], [0.681, 0.227, 18.889], [7.426, 9.561, 21.212], [0.518, 0.168, 24.792], [5.712, 0.483, 20.707], [9.089, 9.353, 19.265], [2.34, 5.636, 20.729], [0.836, 8.538, 17.181], [0.761, 2.193, 16.945], [0.838, 7.603, 14.621], [7.523, 5.419, 24.809], [9.275, 6.716, 24.431], [4.023, 2.608, 24.851], [4.027, 4.052, 23.326], [2.273, 0.213, 22.839], [3.998, 4.344, 21.171], [4.026, 5.418, 24.801], [3.727, 7.586, 18.082], [9.055, 1.704, 19.013], [4.123, 6.883, 21.053], [5.623, 9.467, 19.265], [3.486, 8.119, 11.546], [2.819, 9.662, 19.107], [5.714, 2.143, 16.271], [5.159, 5.257, 13.464], [8.419, 5.301, 16.024], [1.845, 0.431, 17.03], [4.077, 8.171, 19.664], [4.996, 8.746, 13.768], [2.444, 1.974, 19.043], [6.066, 0.132, 15.166], [9.07, 4.302, 19.116], [2.17, 5.183, 12.415], [3.922, 0.83, 16.436], [0.44, 6.648, 12.802], [10.221, 6.925, 19.822], [2.801, 4.831, 18.943], [8.548, 7.486, 12.584], [2.142, 6.286, 16.472], [0.363, 2.866, 18.884], [6.989, 9.086, 13.857], [7.972, 8.118, 15.662], [5.674, 1.76, 19.013], [7.407, 6.581, 16.351], [7.924, 7.074, 17.971]]}, "run_times": ["melt and quench of 2 cells with the learned potential PET-MAD, 64 runs (171 atoms): 2,659 to 7,281 s each on 4 vCPUs (AMD EPYC, Intel Xeon).", "r²SCAN relaxation, 127 runs (171 atoms): 703 to 15,956 s each on 16 vCPUs (AMD EPYC, Intel Xeon).", "HSE06 single point, 4 runs (171 atoms): 905 to 3,491 s each on 16 vCPUs (AMD EPYC, Intel Xeon).", "r²SCAN relaxation, with no result as it passed its time limit: 21,604 s on 16 vCPUs (AMD EPYC)."]}